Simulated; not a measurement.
{"formula": "MnCo", "space_group": "Imma", "property": "magnetic moments under pressure", "method": {"name": "r²SCAN, from cells of slightly less and more volume with the shape and atoms relaxed, at 0 K", "program": "dft", "known_error": "In our tests of r²SCAN on three strongly magnetic metals, the net moment's fall with pressure was within 12% of the measured one in two of them, but three times too small in YFe₂, and in 29 crystals whose d ln m/d ln V was 1 or more, another meta-GGA found no magnetic order in half, and typically differed by a factor of two in the rest."}, "notes": ["r²SCAN can give V, Cr or Mn moments that are too large, or that the real metal lacks, and may then make it far too soft. In one test, on ten metals in which a third or more of the atoms were of those elements and had at least 1 μB, three bulk moduli were 24 to 43% below the measured ones, and the rest within 18%.", "The remaining notes are on the crystal's structure and ground state.", "r²SCAN puts the magnetic metals Cr, Fe and Co too low in energy beside many of their compounds, so one that has been made can seem unstable, most of all where that element is among its competing phases.", "r²SCAN can give a metal moments that are too large, or that the real one lacks, and can choose the wrong order.", "r²SCAN's large moments on Mn made several metals' volumes over 5% too large in our tests."], "caution": "The crystal's structure or ground state is in some doubt; see the notes after the results.", "values": {"log_moment_slope_with_log_volume": 0.5, "hydrostatic_bulk_modulus_GPa": 138}, "structure": {"cell": {"a": 2.883, "b": 4.098, "c": 8.394}, "sites": [["Mn", "4e", 0, 0.25, 0.1117], ["Co", "4e", 0, 0.25, 0.6374]], "relaxed_in": "r²SCAN", "starting_structure": "a calculated one from the Alexandria database"}, "ground_state": {"method": "r²SCAN", "program": "dft", "energy_above_hull_meV_per_atom": 90, "magnetic_order": "ferromagnetic"}, "notes_on_the_results": {"notes": ["With 2% less and more volume (steps of 0.02 in ln V), and the shape and atoms relaxed, in the same magnetic order, the pressure changes by +2.87 and −2.64 GPa, which is a bulk modulus of 138 GPa. Each 1% of volume changes a by 0.36%, b by 0.33% and c by 0.31%.", "The integral of the spin density's size, which is 2.83 μB per atom, changes by −1.01% when squeezed and by +0.98% when stretched, so d ln m/d ln V is 0.50. The net moment changes by −0.047 and +0.045 μB per formula unit.", "The remaining notes are on the crystal's structure and ground state.", "The crystal's relaxation began in space group C2/m with 4 atoms in the primitive cell, and ended within 0.03 Å of the higher symmetry of space group Imma.", "Another structure of this formula, one from the Materials Project in space group Pm-3m, lies 20 meV per atom below the crystal."]}, "run_times": {"this_property": ["r²SCAN relaxation in a fixed cell, 6 runs (4 atoms, 4,096 k-points, spin-polarised): from 24 s (2 steps) to 58 s (3 steps) on 16 vCPUs (Intel Xeon), summing to 4.1 min."]}}